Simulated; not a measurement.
{"formula": "Ba3PoSe2", "space_group": "P-3m1", "property": "spin–orbit splittings at the band edges", "method": {"name": "r²SCAN with spin–orbit coupling", "program": "dft", "known_error": "In our tests on 11 semiconductors with no atom heavier than tellurium, r²SCAN's split-off energies were typically 5% under the measured ones (in Carrier and Wei, arXiv:cond-mat/0403409), while its gaps are usually too narrow, and its spin splittings have had only one test against measurement (Sakano et al., arXiv:1205.3005)."}, "notes": ["The bands, and so the gap, were made self-consistent with spin–orbit coupling, with no atom moved.", "The crystal has an inversion, which with time reversal keeps every level twofold, so no band's spins are split.", "The remaining notes are on the crystal's structure and ground state.", "Nearly all the compounds of Po from which the hull is built are copies of like elements' compounds, so a missing competing phase is likelier than usual.", "Without spin–orbit coupling, the gap in r²SCAN+rVV10 of a compound of Pb, Bi or Po can be far wider than the real one, as it is in PbTe and Bi₂Te₃.", "With spin–orbit coupling a gap in r²SCAN+rVV10 is usually too narrow, so it needn't be nearer the real one than the gap without."], "values": {"r²SCAN_gap_without_the_coupling_eV": 1.74, "r²SCAN_gap_with_the_coupling_eV": 1.14, "valence_top_at": "Γ", "conduction_bottom_at": "M", "valence_spin_splitting_meV": 0, "valence_spin_splitting_coefficient_α_eV_Å": 0, "conduction_spin_splitting_meV": 0, "conduction_spin_splitting_coefficient_α_eV_Å": 0}, "structure": {"cell": {"a": 4.789, "c": 11.789}, "sites": [["Ba", "1a", 0, 0, 0], ["Ba", "2d", "1/3", "2/3", 0.3155], ["Po", "1b", 0, 0, 0.5], ["Se", "2d", "1/3", "2/3", 0.842]], "relaxed_in": "r²SCAN+rVV10", "starting_structure": "a guess, made by putting other elements into another crystal's structure, with its cell estimated from like compounds, by learned potentials and a fit to DFT's volumes"}, "ground_state": {"method": "r²SCAN+rVV10", "program": "dft", "energy_above_hull_meV_per_atom": 18, "magnetic_order": "none"}, "notes_on_the_results": {"notes": ["Without the coupling, the valence edge at Γ has three levels within 410 meV. With it, the second pair of levels there lies 442 meV lower than the first, and the third 1.66 eV lower. The closest fit to one threefold level has a split-off energy of 1.40 eV. That doesn't count as a value, since levels so far apart may be unrelated, and fit by chance.", "Without the coupling, the conduction edge isn't a threefold level that lies clear of the other bands, so it gets no split-off energy."]}, "run_times": {"this_property": ["r²SCAN single point, 2 runs (6 atoms): 6 s (50 k-points) and 11 s (243 k-points) on 4 vCPUs (Intel Xeon).", "r²SCAN single point with band energies, 2 runs (6 atoms, 50 k-points): 10 s (bands at 20 k-points) and 14 s (bands at 52 k-points) on 4 vCPUs (Intel Xeon).", "r²SCAN+SOC single point with band energies (6 atoms, 50 k-points, with a search for the band edges over many further k-points): 1.9 min on 16 vCPUs (Intel Xeon).", "Together these used 33 vCPU-minutes."]}}